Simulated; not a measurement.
{"formula": "Nb2AlC", "space_group": "P6_3/mmc", "property": "the elastic constants, and the bulk, shear and Young's moduli, in a hybrid", "method": {"name": "small strains in a hybrid, starting from the crystal as relaxed in B3LYP", "program": "dft", "run_in": "B3LYP", "as_run": ["The DFT code strained the relaxed crystal in B3LYP. Its stresses are corrected for a coarse k-mesh by runs of r²SCAN. r²SCAN has next to no gap there, so that correction is rough. With unscreened exchange a metal's shear constants may be further off."], "in_general": "The crystal is strained slightly along each independent direction, in the hybrid that relaxed it and its own magnetic order. Each cell's atoms are relaxed on a coarse k-mesh, and r²SCAN's change of stress on a fine one corrects for that, except in a magnetic or correlated insulator, or where a strain nearly closes r²SCAN's gap. The moduli are Hill's means at 0 K. The DFT code relaxes the crystal and each strained cell's atoms, and gives the stresses. Our own scripts combine them and fit the constants.", "caveats": ["Those differ slightly, which adds to the error of any difference between the runs, and can by itself fail a check."]}, "caution": "Some of these results are doubtful; see the notes after them.", "values": {"bulk_modulus_in_GPa": 163, "shear_modulus_in_GPa": 115, "Young's_modulus_in_GPa": 279}, "structure": {"cell": {"a": 3.153, "c": 13.846}, "sites": [["Nb", "4f", "1/3", "2/3", 0.5877], ["Al", "2c", "1/3", "2/3", 0.25], ["C", "2a", 0, 0, 0]], "relaxed_in": "B3LYP", "starting_structure": "a calculated one from the Materials Project"}, "notes_on_the_results": {"notes": ["The DFT code strained the relaxed crystal in B3LYP. Its stresses are corrected for a coarse k-mesh by runs of r²SCAN. r²SCAN has next to no gap there, so that correction is rough. With unscreened exchange a metal's shear constants may be further off.", "Elastic constants in GPa (atoms relaxed under strains of about 2%, x along a and y in the plane of a and b): C₁₁ = 298, C₁₂ = 77.0, C₁₃ = 106, C₃₃ = 294, C₄₄ = 135.", "A polycrystal, by Hill's mean: bulk modulus 163 GPa, shear modulus 115 GPa, Young's modulus 279 GPa, Poisson's ratio 0.21.", "With 243 k-points on the coarse mesh in place of 128, the bulk and shear moduli are 164 and 118 GPa, and single strains' stiffnesses move by up to 8%.", "Held at the hybrid's lattice and not its own, and with its atoms relaxed, r²SCAN gives a bulk modulus of 166 GPa and a shear modulus of 113 GPa."], "on_the_method": {"caveats": ["With 243 k-points on the coarse mesh in place of 128, the bulk and shear moduli are 164 and 118 GPa, and single strains' stiffnesses move by up to 8%."]}}, "run_times": {"this_calculation": ["r²SCAN relaxation in a fixed cell for the elastic constants, 5 runs (8 atoms, 2,205 k-points): from 13 s (3 steps) to 96 s (5 steps) on 16 vCPUs, summing to 3.8 min.", "B3LYP relaxation in a fixed cell for the elastic constants, 4 runs (8 atoms, 128 k-points): from 65 s (4 steps) to 3.6 min (6 steps) on 16 vCPUs, summing to 9.7 min.", "r²SCAN single point for the elastic constants, 8 runs (8 atoms): from 9 s to 21 s (both of those: 128 k-points) on 4 vCPUs (Intel Xeon), summing to 1.8 min.", "r²SCAN single point for the elastic constants, 2 runs (8 atoms, 2,205 k-points): 27 s each on 4 vCPUs (Intel Xeon).", "r²SCAN single point for the elastic constants, 2 runs (8 atoms, 2,205 k-points): 11 to 18 s each on 16 vCPUs.", "B3LYP single point for the elastic constants, 4 runs (8 atoms, 243 k-points): 22 to 89 s each on 16 vCPUs, summing to 3.6 min.", "Together these used 4.8 vCPU-hours."]}}